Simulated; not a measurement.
{"formula": "La21Mn8Sn7C12", "space_group": "Fm-3m", "property": "altermagnetism and spin splitting", "method": {"name": "r²SCAN", "program": "dft", "known_error": "Its classing of a given order agreed with a second analysis for all 137 antiferromagnets in our tests, so it is as sure as the calculated order and structure."}, "notes": ["These values belong to the calculated collinear order, which may well not be the real one, and another order would have others.", "The values leave out spin–orbit coupling.", "The remaining notes are on the crystal's structure and ground state.", "r²SCAN can give a metal moments that are too large, or that the real one lacks, and can choose the wrong order."], "caution": "The crystal's structure or ground state is in some doubt; see the notes after the results.", "values": {"is_altermagnet": false, "largest_spin_moment_within_a_sphere_μB": 2.17, "best_other_order_less_best_altermagnet_meV_per_magnetic_atom": -34}, "structure": {"cell": {"a": 16.646}, "sites": [["La", "4a", 0, 0, 0], ["La", "32f", 0.1336, 0.1336, 0.1336], ["La", "48i", 0.5, 0.1678, 0.1678], ["Mn", "32f", 0.308, 0.308, 0.308], ["Sn", "4b", 0.5, 0.5, 0.5], ["Sn", "24e", 0.2092, 0, 0], ["C", "48g", 0.1109, 0.25, 0.25]], "relaxed_in": "r²SCAN", "starting_structure": "a measured one from the Crystallography Open Database"}, "ground_state": {"method": "r²SCAN", "program": "dft", "energy_above_hull_meV_per_atom": 0, "magnetic_order": "antiferromagnetic", "kind_of_order_is_decided_in_this_method": false}, "notes_on_the_results": {"notes": ["In the calculated order, spins are parallel out to 2.73 Å, and opposed in all of the Mn–Mn pairs at 6.39 Å and in all at 6.95 Å. The real crystal's pattern can be another.", "It isn't an altermagnet, since an inversion takes one spin's atoms to the other's, which makes the two spins' bands the same at every k-point. Of the orders that were searched, the best altermagnet lies 34 meV per Mn higher. That compares the best order of each sort on the structure and k-points of the search's rougher runs, and so leaves out what each gains by relaxing.", "The remaining notes are on the crystal's structure and ground state.", "The magnetic order is undecided, since the lowest states are too close to rank with confidence.", "Against the structure on which the magnetic orders were first compared, the lowest one's relaxation shifts atoms by up to 0.06 Å."]}}